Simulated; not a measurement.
{"formula": "TeSe2", "space_group": "R-3m", "property": "point defect", "of": {"defect": "interstitial Cu"}, "method": {"name": "r²SCAN+rVV10 supercell at one k-point, searched from several starting structures in PBEsol, corrected for its size, and set against HSE06's band edges", "program": "VASP 6.6.1, with our DFT code for the band edges and the permittivity, and pydefect 0.10.1 for the correction", "known_error": "Twenty-nine levels of Ti to Cu, nearly all in tetrahedral semiconductors, were 0.2 eV from measured ones on average, but both in gaps of over 3.5 eV were 0.8 too high; formation energies were 0.5 eV off for Schottky and Frenkel pairs, nearly all in halides, and a like calculation of neutral oxygen vacancies was 0.8 eV off."}, "notes": ["The remaining notes are on the crystal's structure and ground state.", "The ground state's two gaps alone don't show whether spin–orbit coupling has inverted the bands.", "With spin–orbit coupling a gap in r²SCAN+rVV10 is usually too narrow, unless the bands are inverted, so it needn't be nearer the real one than the gap without."], "caution": "Some of these results are doubtful; see the notes after them.", "values": {"host_band_gap_eV": 0.41, "stable_charges": [1, 0], "transition_levels": [{"charges": "+1/0", "above_valence_band_eV": 0.41, "below_conduction_band_eV": 0.0, "kind": "shallow donor"}], "formation_energy_with_fermi_level_at_valence_band_top_eV": {"+3": 0.23, "+2": 0.14, "+1": 0.1, "0": 0.51}, "formation_energy_with_fermi_level_in_mid_gap_eV": 0.3, "growth_for_these_energies": {"favours_the_defect": "most", "chemical_potentials_from_elements_at_0_K_eV": {"Cu": -0.44}, "in_equilibrium_with": ["the phases into which the crystal would decompose, in its place", "elemental Se", "solid CuSe₂ from the Materials Project"]}}, "structure": {"cell": {"a": 3.937, "c": 18.792}, "sites": [["Te", "3a", 0, 0, 0], ["Se", "6c", 0, 0, 0.2448]], "relaxed_in": "r²SCAN+rVV10", "starting_structure": "a calculated one from the Alexandria database"}, "ground_state": {"method": "r²SCAN+rVV10", "program": "our DFT code", "energy_above_hull_meV_per_atom": 19, "magnetic_order": "none"}, "notes_on_the_results": {"notes": ["Charges from +3 to −1 were calculated, in a supercell of 48 atoms whose images lie 11.0 Å apart. There, at one mean-value k-point, away from Γ, VASP relaxed 15 defect structures with PBEsol, and then, with r²SCAN+rVV10, the best at each charge that the defect held. A relaxation stops, often at its first step in the second functional, once it is predicted to gain under 4 meV more in the first or 8 meV in the second, and that gain is counted. One that runs out of steps may have up to 50 meV left. The size correction (after Kumagai and Oba) uses a static permittivity of 10 to 165 by axis, from our DFT code's perturbation theory with r²SCAN. That functional gives this crystal a direct gap of only 0.25 eV, so the permittivity is a rough one, from a coarse k-mesh that avoids the points of high symmetry.", "Aligned by the mean electrostatic potential, HSE06's valence-band top lies 0.11 eV below r²SCAN+rVV10's, and its conduction-band bottom 0.08 eV above r²SCAN+rVV10's, whose gap is 0.22 eV with the supercell's settings. These values leave out spin–orbit coupling, which narrows the ground state's gap by 0.12 eV. Unless it is said below, a deep level stays put while those edges move, so its depth changes by that edge's shift.", "The level (+1/0) is shallow: no deeper state of its electron was found by a search that began in PBEsol, and a hydrogen-like model with a calculated band mass of 0.12 free-electron masses binds it by under 0.01 eV.", "At a charge of +1, it has 6 Se at 2.51 to 2.74 Å.", "These energies put the crystal 15 meV per atom above its competing phases of other formulas, which is within the functional's error, so it is taken as level with them, which narrows the chemical potentials' range or fixes them. From its element at 0 K, whatever else that would form, it costs 0.44 eV less.", "Where Cu has a partly filled d or f shell, its levels are less sure, since r²SCAN misplaces such a shell. Not every starting structure settled in the search for a distortion that traps an electron at a charge of +3, so a lower state at a charge of +2 may have been missed.", "With the Fermi level at the valence-band top, the formation energy is 1.47 eV at a charge of −1. By these runs that charge is never stable, and in a larger cell the defect may not keep it.", "At a charge of +3 and +2, where it isn't stable, the last carriers may be the band's own, which only so small a cell holds near the defect. Only its likeliest places were calculated, so a lower one may have been missed. Only the nearest neighbours are listed, so longer bonds may be left out.", "The remaining notes are on the crystal's structure and ground state.", "The crystal lies 19 meV per atom above another structure of this formula, one from the Materials Project in space group C2, whose strongest bonds, judged by their lengths, form chains.", "In r²SCAN+rVV10, a gap as narrow as this crystal's is often half the real one, or less."]}, "run_times": {"this_property": ["Our DFT code, r²SCAN single point, 2 runs (3 atoms): 6 s (108 k-points) and 6 s (500 k-points) on 4 vCPUs (AMD EPYC).", "Our DFT code, r²SCAN single point with band energies, 5 runs (3 atoms, 256 k-points): from 5 s (bands at 15 k-points) to 9 s (bands at 156 k-points) on 4 vCPUs (AMD EPYC), summing to 31 s.", "Our DFT code, HSE06 single point with band energies, 2 runs (3 atoms, 196 k-points, bands at 3 k-points): 26 to 27 s each on 16 vCPUs (AMD EPYC).", "Our DFT code, r²SCAN DFPT permittivity and Born charges with their ground state (3 atoms, 108 k-points): 91 s on 4 vCPUs (AMD EPYC).", "Our DFT code, r²SCAN DFPT Γ-point phonons with their ground state (3 atoms, 108 k-points): 2.6 min on 4 vCPUs (AMD EPYC).", "pydefect, finite-size charge corrections, 19 runs: 3 to 4 s each on 4 vCPUs, summing to 69 s.", "Its runs, timed or not, include those on the perfect crystal, and any on an element, but not those behind its hull of competing phases."]}}